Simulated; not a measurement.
{"formula": "KTlCaCl4", "space_group": "I4mm", "property": "band gap", "method": {"name": "HSE06, without phonons or spin–orbit coupling, but for the values that name the coupling", "program": "dft", "known_error": "In our tests on ten halides of Tl or Pb, HSE06 without spin–orbit coupling missed the measured gap by 0.3 eV on average, either way."}, "notes": ["HSE06's band edges were sought on its k-mesh, at points where the ground state's bands lie at or near their edges, and where its own levels pointed to a narrower gap. So a place that symmetry doesn't fix is usually taken from those bands, and is only rough.", "The change that spin–orbit coupling makes to the gap is from HSE06 made self-consistent with it.", "In our tests on five halides of Tl or Pb, HSE06's gap with the coupling was 0.4 to 1.0 eV narrower than the measured one.", "Coordinates of k are in the reciprocal axes of the conventional cell."], "structure": {"cell": {"a": 5.257, "c": 15.785}, "sites": [["K", "2a", 0, 0, 0], ["Tl", "2a", 0, 0, 0.2817], ["Ca", "2a", 0, 0, 0.6392], ["Cl", "2a", 0, 0, 0.4664], ["Cl", "2a", 0, 0, 0.8084], ["Cl", "4b", 0, 0.5, 0.1316]], "relaxed_in": "r²SCAN+rVV10", "starting_structure": "a calculated one from the Alexandria database"}, "values": {"band_gap_eV": 5.43, "gap_type": "direct", "valence_top_at": "near k = (0.51, 0, 0)", "conduction_bottom_at": "near k = (0.51, 0, 0)", "least_direct_gap_eV": 5.43, "band_gap_with_spin_orbit_eV": 5.04, "least_direct_gap_with_spin_orbit_eV": 5.04}, "ground_state": {"method": "r²SCAN+rVV10", "program": "dft", "energy_above_hull_meV_per_atom": 65, "band_gap_eV": 4.77, "band_gap_with_spin_orbit_eV": 4.36, "magnetic_order": "none"}, "notes_on_the_results": {"notes": ["The conduction bands are as low at the zone-boundary point k = (0.5, 0, 0.5), to within 0.01 eV."]}, "run_times": {"this_property": ["HSE06 single point with band energies, 2 runs (7 atoms, 32 k-points): 13 s (bands at 4 k-points) and 14 s (bands at 5 k-points) on 16 vCPUs (Intel Xeon).", "HSE06+SOC single point with band energies (7 atoms, 32 k-points, bands at 5 k-points): 2.1 min on 16 vCPUs (Intel Xeon).", "Together these used 41 vCPU-minutes."]}}